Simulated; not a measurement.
{"formula": "La2Pd5Cu2", "space_group": "P4/mmm", "property": "optical response and colour of a metal", "method": {"name": "r²SCAN", "program": "dft", "known_error": "In our tests on 21 metals, its reflectance near 633 nm missed the measured one by 4 percentage points in the median, but by 19 to 28 in copper, TiN and AuAl₂, and in an earlier test by 38 in VN."}, "notes": ["The spectrum is that of independent particles, without local fields or spin–orbit coupling. The free electrons' damping isn't calculated, but taken as 0.1 eV. The transitions between bands are smeared by 0.1 eV, and their lifetimes, which would smooth peaks and dips, are left out.", "A reflectance is a flat surface's at normal incidence, and the colour is that of its mirror reflection in daylight. They and ε are means over polarisations. The film is free-standing and has that mean ε, and the sunlight is AM1.5G. The sphere is far smaller than the wavelength, and a value for a range is a mean over photon energy.", "r²SCAN puts the filled d bands of Cu too high, so any transitions from them begin too low, in a true metal by some tenths of an eV. r²SCAN misplaces the f levels of La, so the transitions from or to them are unreliable.", "The lowest plasmon is taken as the first energy at which ε₁ rises through zero with an ε₂ under 2, or under 5 if that zero is sharp. The strongest peak of energy loss can lie far higher. Over 8 eV ε₁ often grazes zero, so the plasmon can be many eV wide, and another zero could have counted. Its energy hasn't been tested against measurement."], "values": {"unscreened_plasma_energy_of_free_electrons_eV": 3.62, "least_unscreened_plasma_energy_over_polarisations_eV": 3.51, "polarisation_of_plasmon_and_onset": "none, as they are those of the mean ε", "lowest_plasmon_eV": 9.71, "interband_onset_eV": null, "reflectance_percent": {"450 nm": 48, "550 nm": 48, "633 nm": 49, "650 nm": 49}, "permittivity_at_633_nm": {"ε1": 4.6, "ε2": 19}, "interband_ε2": {"0.5 eV": 40, "0.75 eV": 36, "1 eV": 24, "1.25 eV": 23, "1.5 eV": 19, "2 eV": 19, "3 eV": 15, "5 eV": 8.8}, "colour_CIELAB": {"L*": 75, "a*": 0, "b*": 0, "C*": 0}, "sunlight_absorbed_by_an_opaque_piece_percent": 47, "daylight_through_a_10_nm_film_percent": 25, "width_of_hyperbolic_range_eV": 0.0, "absorption_of_a_small_sphere_in_water_um2_per_um3": {"400 to 700 nm": 14, "700 to 1350 nm": 6.0}, "mean_interband_ε2_from_800_to_2500_nm": 28}, "structure": {"cell": {"a": 4.229, "c": 9.177}, "sites": [["La", "1a", 0, 0, 0], ["La", "1b", 0, 0, 0.5], ["Pd", "1c", 0.5, 0.5, 0], ["Pd", "4i", 0, 0.5, 0.2265], ["Cu", "2h", 0.5, 0.5, 0.3759]], "relaxed_in": "r²SCAN", "starting_structure": "a calculated one from the Alexandria database"}, "ground_state": {"method": "r²SCAN", "program": "dft", "energy_above_hull_meV_per_atom": 67, "magnetic_order": "none"}, "notes_on_the_results": {"notes": ["The free electrons' plasma energy is 3.62 eV (3.5 across c and 3.8 along c). The mean ε₁ first rises through zero at 1.02 eV, but with an ε₂ of 25 that is too damped to count as a plasmon. The lowest zero that is sharp, or has little loss, is the plasmon at 9.71 eV.", "The mean ε₂ of the transitions between bands is already over 1 at 0.3 eV, the lowest energy that is looked at, so no onset is given. A clear window, in which it stays under 1 just above the plasmon, is looked for only where the plasmon lies under 5 eV.", "At 633 nm, by axis, ε is 6.5 + 24i across c and 0.86 + 11i along c. Depending on the polarisation, it reflects 53% across c and 42% along c, a contrast of 11 points.", "The absorption of a small sphere of it in water has no strong, clear peak between 0.5 and 5 eV, but rises to 61 μm² per μm³ by 5 eV. The sphere's plasmon needs ε₁ near −3.5 and a small ε₂.", "From 0.86 eV to 1.90 eV, ε₁ is negative for one polarisation and positive for another, and that is the widest of several such stretches. But to count as hyperbolic it has to be larger in size than ε₂ in both, and no such range is 0.05 eV wide. Within that stretch it comes nearest at 1.12 eV, where ε is 8.9 + 25i across c and −10 + 24i along c."]}, "run_times": {"this_property": ["r²SCAN single point with independent-particle optics (9 atoms, 384 k-points, 192-point k-mesh for the optics, 174 bands, k·p interpolation between the k-points): 1.9 min on 4 vCPUs (AMD EPYC)."]}}